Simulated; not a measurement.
{"formula": "CuCoF4", "space_group": "Cmmm", "property": "Bader charges", "method": {"name": "r²SCAN+U (U = 2.3 eV on Co), with Bader's analysis of the density", "program": "our DFT code", "known_error": "In our tests on over 100 crystals, our DFT code's and VASP's mean charges of an element differed by 0.01 e in the median, and by about 0.3 e at most, in perchlorates, where our DFT code's match a calculation with all the electrons."}, "notes": ["A Bader charge is not an oxidation state: in a salt it's usually smaller, and in an alloy it also counts how the atoms share the space.", "Our own script averages the atoms' charges, and gives any maximum of the density on a bond between two like atoms of a non-metal or metalloid to those atoms.", "The remaining notes are on the crystal's structure and ground state.", "r²SCAN+U can choose the wrong magnetic order, or give one to a crystal that really has none."], "caution": "The crystal's structure or ground state is in some doubt; see the notes after the results.", "values": {"mean_charges_e": {"Cu": 1.44, "Co": 1.57, "F": -0.75}, "mean_basin_volumes_Å3": {"Cu": 8.9, "Co": 9.2, "F": 12.5}}, "structure": {"cell": {"a": 6.597, "b": 6.375, "c": 3.243}, "sites": [["Cu", "2a", 0, 0, 0], ["Co", "2c", 0.5, 0, 0.5], ["F", "4h", 0.2002, 0, 0.5], ["F", "4i", 0, 0.2969, 0]], "relaxed_in": "r²SCAN+U (U = 2.3 eV on Co)", "starting_structure": "a calculated one from the Open Quantum Materials Database"}, "ground_state": {"method": "r²SCAN+U", "program": "our DFT code", "energy_above_hull_meV_per_atom": 19, "magnetic_order": "ferrimagnetic"}, "notes_on_the_results": {"notes": ["The remaining notes are on the crystal's structure and ground state.", "The crystal has moments on Cu, which has no U, and in our tests on such compounds the gap in r²SCAN+U was typically a third of HSE06's."]}, "run_times": {"this_property": ["Our DFT code, r²SCAN+U single point with Bader charges (6 atoms, 512 k-points, spin-polarised): 26 s on 4 vCPUs (AMD EPYC)."]}}